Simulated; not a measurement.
{"formula": "Ag3TaTe4", "space_group": "P-43m", "property": "electronic permittivity and Born charges", "method": {"name": "HSE06 perturbation theory, with the ions held, on the structure from r²SCAN+rVV10", "program": "dft", "known_error": "In our tests of HSE06 on 19 crystals without moments, the electronic permittivity was typically 2% from the measured one, and at worst 35% too low."}, "notes": ["The indices and the reflectance, at normal incidence, hold well below the gap and above the vibrations, and the polarisability is by Clausius and Mossotti's relation.", "Tensors have x along a and y in the plane of a and b, and a Born tensor is that of the atom at its site's listed position, with a row for each direction of the field.", "The structure's stability wasn't tested in HSE06.", "The values leave out spin–orbit coupling.", "The remaining notes are on the crystal's structure and ground state.", "r²SCAN+rVV10 puts Cu's and Ag's filled d levels too high, so such a compound's gap is typically 0.6 to 1.1 eV too narrow, and can close.", "With spin–orbit coupling a gap in r²SCAN+rVV10 is usually too narrow, so it needn't be nearer the real one than the gap without."], "caution": "Some of these results are doubtful; see the notes after them.", "structure": {"cell": {"a": 6.352}, "sites": [["Ag", "3c", 0, 0.5, 0.5], ["Ta", "1b", 0.5, 0.5, 0.5], ["Te", "4e", 0.2548, 0.2548, 0.2548]], "relaxed_in": "r²SCAN+rVV10", "starting_structure": "a calculated one, made by putting other elements into a structure from the Materials Project or the Crystallography Open Database and relaxing it with the learned potential PET-OMat"}, "values": {"electronic_permittivity": 6.32, "refractive_index": 2.51, "principal_refractive_indices": [2.513, 2.513, 2.513], "birefringence": 0.0, "reflectance_below_the_gap": 0.186, "electronic_polarisability_Å3_per_formula_unit": 39.1, "electronic_permittivity_tensor": [[6.32, 0, 0], [0, 6.32, 0], [0, 0, 6.32]], "born_charges_e": [{"site": "Ag", "mean": 0.35, "tensor": [[0.5, 0, 0], [0, 0.28, 0], [0, 0, 0.28]]}, {"site": "Ta", "mean": 1.45}, {"site": "Te", "mean": -0.63, "tensor": [[-0.63, -0.58, -0.58], [-0.58, -0.63, -0.58], [-0.58, -0.58, -0.63]]}]}, "ground_state": {"method": "r²SCAN+rVV10", "program": "dft", "energy_above_hull_meV_per_atom": 0, "magnetic_order": "none"}, "notes_on_the_results": {"notes": ["The field's k-mesh was a little too coarse. So HSE06's response is corrected by two thirds of the change that r²SCAN shows from that mesh to a converged one, since HSE06's electronic permittivity changed by about that share in our tests. Uncorrected, the mean electronic permittivity is 6.23.", "Where the gap without exact exchange is narrow or closed, as it is here, HSE06's electronic permittivity can be far off.", "The remaining notes are on the crystal's structure and ground state.", "The crystal's relaxation began in space group Cmm2 with 8 atoms in the primitive cell, and ended within 0.03 Å of the higher symmetry of space group P-43m."]}, "run_times": {"this_property": ["HSE06 single point (8 atoms, 3×3×3 k-mesh): 15 s on 16 vCPUs (Intel Xeon).", "HSE06 DFPT permittivity and Born charges with their ground state (8 atoms, 3×3×3 k-mesh): 15 min on 16 vCPUs (Intel Xeon).", "r²SCAN DFPT permittivity and Born charges with their ground state (8 atoms, 3×3×3 k-mesh): 1.7 min on 4 vCPUs (AMD EPYC).", "r²SCAN DFPT permittivity and Born charges with their ground state (8 atoms, 54 k-points, 288-point k-mesh for the field's response in a reduced basis): 3.7 min on 16 vCPUs (AMD EPYC).", "Together these used 5.2 vCPU-hours."]}}